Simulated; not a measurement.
{"formula": "AlPSe4", "space_group": "P-42c", "property": "refractive index and optical absorption", "method": {"name": "r²SCAN+rVV10 by independent particles, moved to HSE06's gap, without excitons, local fields, phonons or spin–orbit coupling", "program": "dft", "known_error": "In our tests on 54 crystals with direct gaps over 1.2 eV, it missed the refractive index measured below the gap by 3% on average, while Abbe numbers were about a quarter too high, and absorption near the edge was often only half the measured."}, "notes": ["Local fields would lower the index and the absorption most for light polarised perpendicular to its chains.", "The onsets share the error of HSE06's gap. In our tests on 150 semiconductors to which it gave 1 to 4 eV, HSE06 missed the measured gap by 0.3 eV on average, and was up to about 1 eV too narrow in ionic ones.", "The remaining notes are on the crystal's structure and ground state.", "The gap in r²SCAN+rVV10 is typically 20 to 30% too narrow, by our tests."], "values": {"refractive_index_at_long_wavelengths": 2.4, "electronic_permittivity": 5.76, "refractive_index_at_589_nm": 2.56, "refractive_index_at_589_nm_by_polarisation": {"across c": 2.57, "along c": 2.54}, "birefringence_at_long_wavelengths": 0.043, "birefringence_at_589_nm": 0.023, "abbe_number": null, "onset_of_direct_absorption_at_1_per_μm_eV": 2.92, "onset_above_band_gap_eV": 0.5, "onset_of_direct_absorption_at_10_per_μm_eV": 3.08, "direct_absorption_at_589_nm_per_μm": 0, "efficiency_of_an_ideal_solar_cell_0.5_μm_thick_by_direct_absorption_percent": 4.9}, "structure": {"cell": {"a": 6.046, "c": 9.042}, "sites": [["Al", "2a", 0, 0, 0.25], ["P", "2b", 0.5, 0, 0.25], ["Se", "8n", 0.2048, 0.271, 0.6134]], "relaxed_in": "r²SCAN+rVV10", "starting_structure": "a guess, made by putting other elements into another crystal's structure, and relaxing or resizing it with learned potentials"}, "ground_state": {"method": "r²SCAN+rVV10", "program": "dft", "energy_above_hull_meV_per_atom": 0, "magnetic_order": "none"}, "notes_on_the_results": {"notes": ["Every transition is moved up by 0.59 eV, which makes the least direct gap 2.66 eV, as in HSE06. The band gap in HSE06 is 2.42 eV, and without phonons nothing is absorbed between the two.", "The transition across r²SCAN+rVV10's least direct gap, at Γ, is forbidden or nearly so: its Kane energy 2|p|²/m is under 0.01 eV. The first transition at that point whose mean Kane energy is 1 eV or more lies 0.90 eV higher.", "Some polarisation reaches 1 per μm at 2.86 eV, and at 2.99 eV all of them do, a spread of 0.12 eV. By axis, it is first reached at 2.99 eV across c and 2.86 eV along c.", "Up to 10 eV, the mean ε₂, smoothed, has peaks of 2.0 at 3.2 eV, 10 at 5.0 eV and 7.8 at 7.8 eV.", "The mean index rises by 0.1537 from 656 to 486 nm, for an Abbe number of 10.1, which doesn't count, since the crystal absorbs at or near those wavelengths.", "Sunlight (AM1.5G) offers 7.2 mA/cm² above the band gap of 2.42 eV, of which a film 500 nm thick on a mirror, with no reflection at its front, absorbs 2.5 by direct transitions. With only the radiative loss of a perfect absorber with that gap, a film's efficiency would be 4.9%."]}, "run_times": {"this_property": ["HSE06 single point with band energies (12 atoms, 32 k-points, bands at 2 k-points): 41 s on 16 vCPUs (AMD EPYC).", "r²SCAN+rVV10 single point with independent-particle optics, 2 runs (12 atoms, 75 k-points): 28 s (1 k-point for the optics, 23 empty bands) and 4.8 min (60 empty bands) on 4 vCPUs (AMD EPYC).", "Together these used 32 vCPU-minutes."]}}